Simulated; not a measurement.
{"material": "amorphous As₂₃Ge₅Se₇₂", "nominal_atomic_percent": {"As": 23.0, "Ge": 5.0, "Se": 72.0}, "how_its_cells_were_made": "A learned potential (a NEP) cooled 6 melts of about 100 atoms (starting temperature 1200 K) at 0.7 K/ps, under 0.3 GPa, and another, PET-MAD, annealed them. VASP, in r²SCAN+rVV10 without spin, then relaxed each glass's atoms and volume at 0 K. The melts were cooled under a load, which was chosen to bring six trial glasses near their measured densities. So fast a quench leaves more disorder than a real glass has, and the composition may really crystallise or unmix.", "cell": "Number 5 of 6. One cell's values scatter about the glass's.", "atoms_in_the_cell": {"As": 22, "Ge": 5, "Se": 70}, "structure": {"method": "A learned potential's quench, last relaxed in r²SCAN+rVV10 by our DFT code.", "cubic_cell_side_angstrom": 14.222, "positions_angstrom": {"As": [[13.48, 14.08, 11.71], [7.56, 11.49, 1.51], [11.19, 11.26, 11.91], [13.27, 2.49, 0.5], [10.74, 5.94, 11.7], [1.27, 9.38, 0.35], [4.39, 2.14, 1.9], [2.36, 9.44, 9.53], [3.05, 5.09, 4.98], [10.97, 12.07, 2.82], [1.8, 5.36, 9.76], [13.01, 6.65, 8.15], [4.56, 6.79, 12.06], [3.76, 8.08, 6.78], [11.62, 1.2, 7.19], [12.42, 8.79, 0.4], [6.13, 1.54, 5.07], [4.99, 13.87, 7.72], [6.91, 1.92, 9.99], [9.03, 6.72, 4.84], [10.12, 9.67, 5.1], [6.81, 0.41, 13.57]], "Ge": [[9.12, 7.54, 8.26], [10.74, 5.22, 0.59], [10.57, 4.04, 3.43], [11.97, 9.96, 7.88], [1.13, 1.01, 2.92]], "Se": [[4.07, 5.55, 14.1], [7.37, 13.39, 7.58], [11.81, 13.16, 13.21], [3.19, 0.04, 2.24], [7.73, 10.16, 11.05], [2.27, 11.14, 4.94], [6.07, 0.03, 11.29], [7.86, 14.09, 5.38], [10.85, 1.07, 4.89], [9.6, 9.9, 8.24], [2.42, 2.9, 5.76], [1.59, 7.96, 3.61], [6.47, 11.55, 3.68], [6.52, 1.35, 2.7], [10.85, 13.49, 8.44], [11.47, 6.11, 2.67], [2.08, 11.62, 8.53], [1.26, 3.41, 2.7], [4.07, 5.7, 7.06], [6.72, 5.2, 9.26], [4.55, 9.12, 12.77], [9.71, 2.34, 8.07], [1.28, 1.88, 9.21], [8.67, 4.35, 4.82], [6.0, 4.92, 1.05], [3.46, 12.62, 10.19], [10.75, 2.23, 10.27], [13.73, 10.51, 1.54], [9.14, 13.28, 1.79], [0.87, 6.19, 4.96], [0.61, 0.27, 5.15], [6.04, 3.92, 11.12], [7.67, 7.57, 2.99], [9.62, 3.79, 11.56], [5.07, 1.97, 8.41], [7.85, 7.09, 10.25], [10.43, 12.05, 5.21], [12.53, 5.36, 13.29], [13.57, 5.2, 10.0], [5.79, 6.18, 3.03], [12.42, 9.04, 5.74], [7.45, 7.18, 6.61], [10.71, 5.81, 8.01], [12.36, 2.82, 4.37], [1.39, 14.14, 12.84], [2.16, 6.68, 11.81], [13.95, 8.87, 12.76], [12.92, 8.6, 9.56], [5.02, 9.76, 3.14], [9.12, 6.34, 13.5], [0.73, 3.25, 7.44], [4.36, 14.12, 5.45], [12.76, 12.11, 8.54], [1.47, 8.27, 7.62], [10.46, 9.85, 13.7], [5.83, 12.63, 0.19], [13.53, 0.3, 1.53], [4.63, 8.78, 8.91], [2.99, 10.81, 2.64], [1.33, 3.24, 0.35], [1.12, 7.17, 1.4], [6.87, 9.2, 13.06], [8.91, 12.11, 11.61], [0.23, 12.2, 4.72], [2.36, 3.29, 10.82], [4.87, 1.83, 13.77], [2.39, 12.13, 12.23], [10.29, 9.75, 2.68], [13.07, 2.13, 12.31], [9.88, 3.12, 1.33]]}}, "density": {"method": "The volume that VASP's r²SCAN+rVV10 gave after the learned potential's quench.", "known_error": "It was about 4% under the measured density in 32 chalcogenide glasses and films.", "g_per_cm3": 4.35}, "thermal_conductivity": {"method": "Calculated by the harmonic theory of Allen and Feldman, in r²SCAN+rVV10 without spin, by our plane-wave PAW DFT code. That relaxed the cell's atoms again at its volume, to 0.003 eV/Å, and found its force constants by perturbation theory, at 300 eV and Γ. They were interpolated to 4×4×4 wavevectors, with the long-ranged forces of the Born charges. A mode's diffusivity sums its couplings to the others by the heat flux, and we gave that sum's delta function a Gaussian's standard deviation of 0.38 meV, which is four spacings of the lower half of the modes. The modes have Bose–Einstein statistics, and the structure is frozen at every temperature. Anharmonicity, the long free paths of sound waves, any electrons' heat and a film's interfaces are left out.", "known_error": "It usually reads low, and it failed its check on changes. For about 35 chalcogenide glasses and films at room temperature, it gave a median of about 0.75 of the measured value, and 0.6 to 1.15 for eight in ten. Most bulk selenides read about 0.7, as did Ge₂Sb₂Te₅, the best-measured film, while one laboratory's films and two Te-rich glasses mostly read high. It followed the changes among bulk Ge–Ga–Se glasses, but among like tellurides it did worse than assuming none. Other temperatures are unchecked, and many such glasses soften or crystallise below 600 K.", "at_300_k_w_per_m_k": 0.156, "along_x_y_and_z_at_300_k_w_per_m_k": [0.142, 0.15, 0.177], "by_temperature_w_per_m_k": {"100 K": 0.141, "150 K": 0.15, "200 K": 0.153, "250 K": 0.155, "300 K": 0.156, "400 K": 0.157, "500 K": 0.158, "600 K": 0.158}}, "dielectric_response": {"method": "Perturbation theory in r²SCAN+rVV10 by our DFT code, on one shifted k-point, with the ions' part from the harmonic modes at Γ. One soft mode can dominate that part in a cell.", "known_error": "These weren't checked against measurements, and defect levels in a quenched cell's gap can inflate them. In 99 chalcogenide cells the electronic constant was a median 6% above that of a method in VASP, and the static one 9%. In this cell, the program warned that the k-points may be too few for this response.", "electronic_dielectric_constant": 7.44, "static_dielectric_constant": 9.34, "mean_born_charges_e": {"As": 1.71, "Ge": 2.42, "Se": -0.71}}, "run_times": ["r²SCAN+rVV10 relaxation, perturbation theory with a field and Allen–Feldman sums in our DFT code (97 atoms): 918 s on 16 vCPUs (AMD EPYC)."]}